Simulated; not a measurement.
{"film": "hydrogenated amorphous carbon (a-C:H) with 36% H", "guest": "Ta", "charge": "0", "method": "Plane-wave PAW DFT in our DFT code, at Γ, in fixed periodic cells with one added atom of the guest. Many starts were proposed by a learned potential, and r²SCAN found every structure here, with a cutoff of 330 eV, coarse grids and a held total spin. Energies are single points at those structures, with a free spin and the program's search for lower electronic states, in r²SCAN, r²SCAN+rVV10 and PBEsol at 570 eV, and in HSE06 and DD-PBE0 at 510 eV. (The cutoffs are smooth, and the program's warnings quote their upper ends, 10% higher.) Another method may prefer another site, spin or path than r²SCAN's. DD-PBE0 is PBE0 with 1/ε∞ of exact exchange, here 0.27. A full shell with a wide gap was tested for a magnetic state only in r²SCAN. There is no spin–orbit coupling, and no thermal or zero-point term. A cell's highest filled and lowest empty Kohn–Sham levels are given where they lie at the guest, shifted for its images, which can put them outside the gap.", "cells": "The film is modelled by 5 periodic cells, with no surface, which were chosen from 12 for a low energy and a wide gap. Each was built from chosen groups, with no dangling bond, by Wooten, Winer and Weaire's bond switching on our own rough springs, at a chosen 1.75 g/cm³, so its chemistry is assumed, and a deposited film has more defects. The learned potential PET-MAD-S 1.6 then relaxed each, with or without a brief anneal, and kept whichever of 20 or more local disturbances lowered it, and r²SCAN+rVV10 relaxed it to zero stress. This record uses 2 of them.", "check_against_measurements": "This film and charge haven't been checked. In the method's main check, which it missed, singly charged ions' barriers in SiO₂ and As₂Se₃ were about a quarter too low. Six looser comparisons were from 56% too low to 31% too high, and four disputed or doubtful measurements were missed by factors of 2 to 9.", "known_errors": "Cells' barriers scatter by a median 21% of their mean. A missed chain leaves a barrier too high, and a missed site too low. Searched twice as hard from another seed, 11 barriers under 2.8 eV moved by a mean of 7% (37% at worst). Higher ones are usually too high: 11 moved by a mean of 12% (39% at worst), mostly downwards. The RPA, at r²SCAN's structures, differed from 113 full shells' barriers by a mean of 4%, and VASP's r²SCAN from 14 barriers by 1%. In cells four times as large, 9 barriers at charge +1 moved by a mean of 1.4%, and 3 other saddles weren't found again. Real films have rarer and deeper traps, and other defects, than a few small cells do.", "film_alone": {"atoms_in_a_cell": {"C": 96, "H": 54}, "density_g_per_cm3": 1.75, "r²SCAN_permittivity_at_Γ_as_a_median_of_three_cells": {"static": 3.82, "optical": 3.73}, "gap_at_Γ_eV": {"r²SCAN": 2.42, "r²SCAN+rVV10": 2.41, "PBEsol": 2.22, "HSE06": 3.15, "DD-PBE0": 4.03}}, "definitions": "A cell's barrier is the highest top on the lowest chain of hops found that takes the guest from its lowest site to a site at least 10 Å away, and counts from the lowest site. The search, in r²SCAN, pulled the guest from the low sites in many directions, ran elastic bands between some of them, converged the saddles that mattered, and relaxed to both sides of each. The other methods were run only at the first site and r²SCAN's one or two highest tops, so they can miss their own highest. It's that atom's own barrier, with no field and no other defect. The charge is the whole cell's, and the barrier has no correction for its images. The film's strain energy is that of its atoms as they stand, with the guest taken away, over the untouched film. Its lasting change compares the last site with the first, each emptied and relaxed. Two of the film's atoms count as bonded up to 0.33 Å over their covalent radii's sum, unless both are Si, Ge, B or P and they share two or more N, O or C neighbours. A bond is listed as broken or made only if their distance also changes by over 0.5 Å, and a metal's contacts with metals, Si or Ge aren't listed.", "this_charge's_mean_energy_over_the_stablest_at_mid-gap_eV": {"r²SCAN": 0.0, "HSE06": 0.0}, "mean_barrier_eV": {"r²SCAN": 4.57, "r²SCAN+rVV10": 4.55, "PBEsol": 4.57, "HSE06": 4.83, "DD-PBE0": 4.89}, "methods_spread_percent_of_r²SCAN's": 7, "methods_agree_on_the_cells'_order": true, "rates": {"about": "log₁₀ of the rate a second of such a move, from each method's mean barrier, with an assumed prefactor of 10¹³ a second, no field, and the film and the charge unchanged. An error of 0.2 eV is 1.5 powers of ten at 400 °C.", "100 °C": {"r²SCAN": -48.7, "r²SCAN+rVV10": -48.5, "PBEsol": -48.7, "HSE06": -52.2, "DD-PBE0": -53.0, "r²SCAN's_slowest_and_fastest_cells": [-56.1, -41.4]}, "400 °C": {"r²SCAN": -21.2, "r²SCAN+rVV10": -21.1, "PBEsol": -21.2, "HSE06": -23.2, "DD-PBE0": -23.6, "r²SCAN's_slowest_and_fastest_cells": [-25.3, -17.1]}}, "by_cell": {"cell 1": {"search": "9 paths that a learned potential proposed, 428 pulls (154 of them drawing together atoms of the film that had lost a bond) and 14 bands met 314 sites and 53 converged saddles, in 23,505 force calls, of which the last 7,248 gained little or nothing.", "barrier_eV": {"r²SCAN": 4.03, "r²SCAN+rVV10": 3.99, "PBEsol": 4.07, "HSE06": 4.27, "DD-PBE0": 4.3}, "r²SCAN": {"lowest_site": {"film's_bonds_changed": {"broken": {"C–C": 2, "C–H": 1}, "made": {"C–C": 2}}, "neighbours_Å": "H 1.79, C 2.15, C 2.17, C 2.25, C 2.34, C 2.48", "guest's_Bader_charge_e": 1.8, "cell's_moment_μB": 1.0, "guest's_Hirshfeld_moment_μB": 0.78, "highest_filled_level": {"over_the_film's_valence_edge_eV": 0.82, "share_on_the_guest": 0.58}, "lowest_empty_level": {"over_the_film's_valence_edge_eV": 2.38, "share_on_the_guest": 0.23}, "film's_strain_energy_eV": 5.93, "atoms_within_3.6_Å_of_the_guest_xyz": "H -0.19 -1.21 -1.30; C 1.60 1.35 0.51; C -1.09 1.35 -1.30; C -0.93 -1.24 1.63; H 0.74 2.05 0.66; C 1.56 0.47 1.68; C 0.40 0.42 2.41; H -2.14 1.08 -1.11; C -0.42 -2.43 0.98; H -0.87 1.01 -2.32; H -0.26 1.26 2.58; C 0.03 -0.97 2.85; H -2.69 0.91 1.02; H -0.98 -2.96 0.23; C -0.85 2.81 -1.18; C 2.38 -0.83 1.91; C -2.34 -1.02 1.89; C 0.82 -2.76 1.39; C 3.07 -1.17 0.61; C 1.30 -1.84 2.49; C 2.68 2.11 -0.23; C -3.03 0.10 1.65; H 2.56 1.98 -1.31; H -0.77 -1.08 -3.30; H 1.04 2.68 -2.12"}, "highest_top": {"distance_from_the_lowest_site_Å": 4.3, "film's_bonds_changed_since_then": {"broken": {"C–C": 2, "C–H": 2}, "made": {"C–C": 2, "C–H": 1}}, "neighbours_Å": "H 1.73, H 1.80, C 2.04, H 2.13, H 2.34", "guest's_Bader_charge_e": 1.56, "cell's_moment_μB": 1.0, "guest's_Hirshfeld_moment_μB": 1.42, "highest_filled_level": {"over_the_film's_valence_edge_eV": 0.83, "share_on_the_guest": 0.45}, "film's_strain_energy_eV": 8.09, "atoms_within_3.6_Å_of_the_guest_xyz": "H -0.45 1.67 0.02; H 0.55 -0.85 1.48; C -0.08 -0.60 -1.95; H 0.39 0.43 -2.05; H -1.39 -1.74 0.71; C -1.55 -0.43 -2.14; C -2.41 -1.54 0.35; H -1.65 -0.22 2.43; H 0.62 -2.83 -0.66; H 2.19 -2.16 -0.38; H 0.67 2.62 -1.70; H -1.86 2.79 0.18; C -2.19 0.71 -2.47; H -1.72 1.67 -2.40; C 0.57 -1.52 -2.99; C 1.64 -2.86 -1.02; H 3.41 -0.21 -0.77; C -3.22 -0.92 1.23"}, "hops": [{"top_eV": 3.78, "neighbours_at_the_top_Å": "H 2.21, H 2.22, C 2.24, C 2.30, C 2.33, H 2.40, C 2.44", "next_site_eV": 1.29, "neighbours_there_Å": "H 1.78, H 1.94, C 2.02, C 2.06, C 2.18, C 2.37", "guest_moves_Å": 4.3, "film's_largest_move_Å": 2.1, "lesser_sites_passed": 15}, {"top_eV": 3.56, "top_is": "the highest point of a pull or a band, as no saddle converged", "neighbours_at_the_top_Å": "H 1.76, H 1.81, C 2.10, C 2.17, C 2.40, C 2.99", "next_site_eV": 0.95, "neighbours_there_Å": "H 1.77, C 2.05, C 2.18, H 2.21, C 2.21, C 2.22, C 2.32, C 2.38", "guest_moves_Å": 0.2, "film's_largest_move_Å": 2.2, "lesser_sites_passed": 2}, {"top_eV": 2.8, "neighbours_at_the_top_Å": "C 2.07, C 2.11, C 2.15, C 2.21, C 2.32, H 2.33, C 2.34, C 2.40, C 2.60", "next_site_eV": 0.8, "neighbours_there_Å": "C 2.10, C 2.15, C 2.15, C 2.19, C 2.27, C 2.30, H 2.47", "guest_moves_Å": 2.0, "film's_largest_move_Å": 1.0, "lesser_sites_passed": 1}, {"top_eV": 3.3, "neighbours_at_the_top_Å": "H 1.75, H 1.79, H 1.88, H 2.05, C 2.13, C 2.33, C 2.44, C 2.47", "next_site_eV": 0.86, "neighbours_there_Å": "H 1.75, H 1.77, C 2.08, C 2.10, C 2.17, H 2.42", "guest_moves_Å": 4.4, "film's_largest_move_Å": 3.0, "lesser_sites_passed": 7}, {"top_eV": 4.03, "neighbours_at_the_top_Å": "H 1.73, H 1.80, C 2.04, H 2.13, H 2.34", "next_site_eV": 0.62, "neighbours_there_Å": "C 2.15, C 2.17, C 2.17, C 2.21, C 2.23, C 2.23, C 2.30", "guest_moves_Å": 4.9, "film's_largest_move_Å": 3.1, "lesser_sites_passed": 9}, {"top_eV": 3.1, "neighbours_at_the_top_Å": "C 2.10, C 2.17, C 2.19, C 2.27, C 2.28, C 2.82", "next_site_eV": 1.2, "neighbours_there_Å": "H 1.72, H 1.76, C 2.12, C 2.17, C 2.27", "guest_moves_Å": 3.6, "film's_largest_move_Å": 1.7, "lesser_sites_passed": 4}], "film's_bonds_changed_at_the_end": {"broken": {"C–C": 2, "C–H": 2}, "made": {"C–C": 2, "C–H": 1}}, "lasting_change_in_the_film_eV": -0.03}}, "cell 2": {"search": "6 paths that a learned potential proposed, 240 pulls (71 of them drawing together atoms of the film that had lost a bond) and 7 bands met 163 sites and 37 converged saddles, in 13,193 force calls, of which the last 7,308 gained little or nothing.", "barrier_eV": {"r²SCAN": 5.11, "r²SCAN+rVV10": 5.11, "PBEsol": 5.07, "HSE06": 5.4, "DD-PBE0": 5.47}, "r²SCAN": {"lowest_site": {"film's_bonds_changed": {"broken": {"C–C": 2, "C–H": 1}, "made": {"C–H": 1}}, "neighbours_Å": "C 2.15, C 2.24, C 2.27, C 2.27, C 2.28, C 2.31, C 2.33, H 2.38, C 2.40, C 2.42, C 2.54", "guest's_Bader_charge_e": 1.85, "cell's_moment_μB": 1.0, "guest's_Hirshfeld_moment_μB": 0.01, "film's_strain_energy_eV": 3.66, "atoms_within_3.6_Å_of_the_guest_xyz": "C -0.37 2.10 -0.34; C 0.04 1.55 -1.61; C 1.21 0.26 1.90; C 0.84 2.06 0.45; C -2.08 -0.67 -0.65; C -1.53 1.69 0.40; C 0.25 -0.77 2.18; H 1.06 -2.02 0.69; C -1.29 -1.11 -1.69; C 1.43 1.23 -1.52; C -0.30 -2.08 -1.43; H -2.15 -1.37 0.18; C -1.04 -0.38 2.47; C 0.48 -2.18 1.63; C 0.96 1.83 1.98; H -0.60 1.45 -2.48; C 2.02 2.18 -0.49; H -1.33 -0.65 -2.68; H 2.93 -0.68 -0.84; H -1.11 0.60 2.87; H 1.11 -0.60 -2.97; H 1.98 0.91 -2.39; C -0.85 -2.91 1.18; C -0.77 -3.24 -0.40; C 2.68 0.05 2.02; C -1.51 2.47 1.71; C -3.30 0.18 -0.75; C -2.99 1.59 -0.08; C -2.24 -1.14 2.38; C -0.31 2.33 2.63"}, "highest_top": {"distance_from_the_lowest_site_Å": 4.0, "film's_bonds_changed_since_then": {"broken": {"C–C": 1, "C–H": 3}, "made": {"C–C": 2, "C–H": 1}}, "neighbours_Å": "H 1.70, H 1.77, C 2.00, C 2.08, H 2.55, C 3.02, C 3.03", "guest's_Bader_charge_e": 1.8, "cell's_moment_μB": 1.0, "guest's_Hirshfeld_moment_μB": 0.09, "film's_strain_energy_eV": 9.11, "atoms_within_3.6_Å_of_the_guest_xyz": "H 0.20 -0.76 -1.50; H 1.02 -1.44 0.02; C -1.92 -0.02 -0.56; C 0.87 1.35 -1.33; C -0.48 1.60 -1.73; H 0.83 2.18 1.04; C -2.61 0.40 0.64; H -1.10 0.47 2.52; H -0.87 2.49 -1.25; C -2.37 -1.00 -1.39; C -1.96 -1.75 1.48; C -0.77 -1.89 2.23; H 1.83 1.15 2.13; H 3.04 0.66 0.00; C 2.04 1.99 -1.32; C 1.70 2.17 1.73; C -2.12 -2.53 0.33; C -3.01 -0.65 1.71; C -1.27 1.36 -3.00; C -3.11 1.65 0.65; C 3.13 1.71 -0.32"}, "hops": [{"top_eV": 3.8, "neighbours_at_the_top_Å": "H 1.82, H 1.94, H 2.18, C 2.18, C 2.23, H 2.29, C 2.31", "next_site_eV": 1.53, "neighbours_there_Å": "H 1.75, H 2.01, C 2.09, C 2.17, C 2.21, C 2.22, C 2.40, C 2.53", "guest_moves_Å": 2.9, "film's_largest_move_Å": 1.8, "lesser_sites_passed": 3}, {"top_eV": 5.11, "neighbours_at_the_top_Å": "H 1.70, H 1.77, C 2.00, C 2.08, H 2.55, C 3.02, C 3.03", "next_site_eV": 1.68, "neighbours_there_Å": "H 1.76, H 1.79, C 2.19, C 2.34, C 2.38, C 2.41, C 2.46, C 2.46", "guest_moves_Å": 3.1, "film's_largest_move_Å": 2.6, "lesser_sites_passed": 2}, {"top_eV": 3.54, "neighbours_at_the_top_Å": "H 1.74, H 1.86, C 1.97, C 2.32, C 2.34, C 2.55, C 2.58, C 2.58, C 2.64", "next_site_eV": 1.73, "neighbours_there_Å": "H 1.71, C 2.16, C 2.22, C 2.35, C 2.37, C 2.37, C 2.38, C 2.38", "guest_moves_Å": 0.6, "film's_largest_move_Å": 2.0, "lesser_sites_passed": 3}, {"top_eV": 3.46, "neighbours_at_the_top_Å": "C 2.08, C 2.19, C 2.26, C 2.59, C 2.79", "next_site_eV": 2.5, "neighbours_there_Å": "H 1.75, C 2.07, C 2.14, C 2.17", "guest_moves_Å": 2.1, "film's_largest_move_Å": 1.7, "lesser_sites_passed": 2}, {"top_eV": 4.29, "neighbours_at_the_top_Å": "H 1.77, C 2.04, C 2.14, C 2.22, H 2.32, H 2.36, H 2.47", "next_site_eV": 2.86, "neighbours_there_Å": "H 1.77, H 2.15, C 2.17, C 2.27, C 2.29, H 2.35, C 2.52", "guest_moves_Å": 1.6, "film's_largest_move_Å": 2.1, "lesser_sites_passed": 2}, {"top_eV": 4.93, "top_is": "the highest point of a pull or a band, as no saddle converged", "neighbours_at_the_top_Å": "H 1.77, H 1.95, H 1.98, C 2.11, C 2.21, C 2.59", "next_site_eV": 3.06, "neighbours_there_Å": "H 1.77, H 1.78, C 2.18, C 2.21, C 2.24, C 2.61, C 2.69", "guest_moves_Å": 3.8, "film's_largest_move_Å": 3.2, "lesser_sites_passed": 1}], "film's_bonds_changed_at_the_end": {"broken": {"C–H": 3}, "made": {"C–C": 2, "C–H": 1}}, "lasting_change_in_the_film_eV": -0.67}}}, "doubts": ["Some of these results are doubtful; see the notes after them."], "notes_on_the_results": {"doubts": ["In cell 1 the guest leaves the film damaged, so a lower way probably exists, which may be a collective one.", "At the highest top in cell 2, in r²SCAN, r²SCAN+rVV10 and DD-PBE0, much of the spin lies in the film, away from the guest.", "At the highest top in cell 2, the program questions the state or energy in r²SCAN, r²SCAN+rVV10 and PBEsol (unconfirmed_state)."]}, "run_times": ["further relaxations at one charge, in r²SCAN at the searches' cutoff, in our DFT code, 2 runs (151 atoms): 137 to 166 s each on one H100.", "a stretch of the search for hops, in r²SCAN at the searches' cutoff, in our DFT code, 4 runs (151 atoms): 780 to 3,514 s each on one H100.", "searches for saddles and their ends with a learned potential, and not DFT, 4 runs (151 atoms): 573 to 837 s each on one shared H100.", "saddles from proposed paths, in r²SCAN at the searches' cutoff, in our DFT code, 2 runs (151 atoms): 339 to 402 s each on one H100.", "single points in r²SCAN, with the search for lower states, in our DFT code, 8 runs (150 to 151 atoms): 259 to 789 s each on 8 vCPUs (AMD EPYC 9755).", "single points in r²SCAN, then r²SCAN+rVV10, then PBEsol, with the search for lower states, in our DFT code, 5 runs (151 atoms): 155 to 487 s each on 8 vCPUs (AMD EPYC 9755).", "single points in HSE06, then DD-PBE0, with the search for lower states, in our DFT code, 5 runs (151 atoms): 22 to 59 s each on one H100.", "relaxations of the film with the guest taken out, in r²SCAN at the searches' cutoff, in our DFT code, 2 runs (150 atoms): 297 to 356 s each on 4 vCPUs (AMD EPYC 9755)."]}